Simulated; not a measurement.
{"formula": "IrPt4", "space_group": "R-3m", "property": "Mössbauer parameters", "of": {"nucleus": "193Ir"}, "method": {"name": "r²SCAN", "program": "dft", "known_error": "These runs use's own PAW data, which differ from the ground state's."}, "notes": ["Spin–orbit coupling is left out, which can move the gradients at and beside Ir and Pt. In our tests it moved some heavy elements' by next to nothing, and Bi's in Bi₂Se₃ by over half."], "structure": {"cell": {"a": 2.778, "c": 33.837}, "sites": [["Ir", "3a", 0, 0, 0], ["Pt", "6c", 0, 0, 0.2007], ["Pt", "6c", 0, 0, 0.3982]], "relaxed_in": "r²SCAN", "starting_structure": "a calculated one from the Alexandria database"}, "values": {"sites": {"Ir": {"isomer_shift_mm_per_s": -0.32, "quadrupole_splitting_mm_per_s": 0.29, "Vzz_1e21_V_per_m2": 1.89, "asymmetry": 0, "Vzz_axis": "along c"}}}, "ground_state": {"method": "r²SCAN", "program": "dft", "energy_above_hull_meV_per_atom": 32, "magnetic_order": "none"}, "notes_on_the_results": {"notes": ["The parameters are for atoms at rest. Velocities are for the γ ray of 73 keV. The splitting has the sign of eQVzz, for the ground level's tabulated quadrupole moment Q of +751 mb (Stone, IAEA, INDC(NDS)-0833, 2021).", "By Löwdin's projections in the DFT code, Ir's d orbitals hold 7.86 electrons, and dxy + dx²−y² − (dxz + dyz)/2 − dz² is +0.03, with z along the axis of Vzz. These counts move charge from anions to cations, so they compare only between sites with like neighbours, and to about 0.03 electron. A positive imbalance makes Vzz more positive, but uneven p orbitals, which aren't counted, often outweigh it.", "The isomer shift is against Ir metal, from the density at the nucleus by a straight line that is fitted to the measured shifts of 7 sites. So few sites make the known error itself unsure, and five of them are complex ions, which we calculated in salts of our own choice."]}, "run_times": {"this_property": ["r²SCAN single point with electric field gradients (5 atoms, 5,400 k-points): 83 s on 4 vCPUs (Intel Xeon).", "r²SCAN single point with electric field gradients on a coarser k-mesh as a check (5 atoms, 2,738 k-points): 54 s on 4 vCPUs (Intel Xeon).", "r²SCAN single point (5 atoms, 1,568 k-points): 17 s on 4 vCPUs (AMD EPYC).", "Together these used 10 vCPU-minutes."]}}